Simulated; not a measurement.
{"formula": "Na2Ce3Br8", "space_group": "P1", "property": "relaxed structure and formation energy", "method": {"name": "r²SCAN+U (U = 1 eV on Ce)", "program": "dft", "known_error": "On oxides and halides of Ce and uranium in our tests, it missed measured formation enthalpies by 0.04 eV per atom on average."}, "notes": ["A learned potential took the relaxation's first steps, and DFT finished it. No distortion of lower symmetry was looked for, except any that an order of spins or orbitals brings, so the crystal may be unstable against one.", "The hull is built from a list of measured and predicted phases of these elements, in the same method. Most of those were relaxed by a learned potential and then loosely by DFT, which in a few left the potential's cell as it was.", "The energies of the metals with a U, and of O₂, F₂ and Cl₂, each have a shift that is fitted to measured formation enthalpies.", "A label such as Na1 counts that element's sites, in the structure's order.", "The formation energy is relative to bcc Na, Ce's fitted energy and solid Br₂.", "Our list of phases has no other structure of this formula, so none was compared.", "In our tests on UO₂, CeO₂ and CeF₃, the gap in r²SCAN+U was about 1 to 3 eV too narrow (against the measured gaps in Chen and Kaltsoyannis, J. Phys. Chem. C 126, 11426, 2022; Lukens et al., Chemical Science, 2023; and Itoh et al., Journal of Luminescence, 2009).", "r²SCAN+U can choose the wrong magnetic order, or give one to a crystal that really has none."], "caution": "Some of these results are doubtful; see the notes after them.", "values": {"formation_energy_eV_per_atom": -1.938, "energy_above_hull_meV_per_atom": 42, "band_gap_eV": 0.39, "gap_is_direct": false, "least_direct_gap_eV": 0.4, "density_g_per_cm3": 4.24, "volume_Å3_per_atom": 33.31, "magnetic_order": "ferromagnetic", "kind_of_order_is_decided_in_this_method": false, "net_moment_μB_per_formula_unit": 6.0, "dimensions_of_bonding": 3, "is_polar": true, "nearest_neighbours_Å": {"Na–Br": 2.87, "Ce–Br": 3.01}, "neighbours": {"Na1 and Na2": "6 Br at 2.87 to 3.21 Å [NaBr₆ octahedron, uneven bonds, angles 76 to 105°]", "Ce1 and Ce3": "6 Br at 3.01 to 3.10 Å and 1 Ce at 3.68 Å [CeBr₆ octahedron, angles 77 to 107°]", "Ce2": "6 Br at 3.04 to 3.10 Å and 2 Ce at 3.68 Å [CeBr₆ octahedron, angles 79 to 106°]", "Br1, Br2, Br7 and Br8": "2 Na at 2.89 to 3.10 Å and 2 Ce at 3.01 to 3.10 Å", "Br3": "3 Ce (1 at 3.06 and 2 at 3.07 Å) and 1 Na at 3.21 Å", "Br4 and Br5": "1 Na at 2.87 Å and 2 Ce at 3.01 to 3.07 Å", "Br6": "3 Ce (1 at 3.07, 1 at 3.09 and 1 at 3.10 Å) and 1 Na at 3.18 Å"}, "lowest_mixture_of_other_formulas": [{"formula": "CeBr2", "space_group": "P6_3/mmc", "share_of_atoms": 0.692, "formation_energy_eV_per_atom": -2.057, "structure_is_by_analogy": true}, {"formula": "NaBr", "space_group": "Fm-3m", "share_of_atoms": 0.308, "formation_energy_eV_per_atom": -1.807, "structure_is_from": "the Materials Project"}], "energy_above_that_mixture_meV_per_atom": 42}, "structure": {"cell": {"a": 7.019, "b": 8.354, "c": 8.482, "alpha": 60.58, "beta": 88.31, "gamma": 88.95}, "sites": [["Na", "1a", 0, 0, 0], ["Na", "1a", 0.0634, 0.4571, 0.0874], ["Ce", "1a", 0.0446, 0.711, 0.542], ["Ce", "1a", 0.5194, 0.5174, 0.5408], ["Ce", "1a", 0.5412, 0.9558, 0.5428], ["Br", "1a", 0.1902, 0.8452, 0.7903], ["Br", "1a", 0.2007, 0.3468, 0.8237], ["Br", "1a", 0.3637, 0.8884, 0.2547], ["Br", "1a", 0.3784, 0.3393, 0.3272], ["Br", "1a", 0.6916, 0.1298, 0.7519], ["Br", "1a", 0.7109, 0.5878, 0.8248], ["Br", "1a", 0.8663, 0.6245, 0.2734], ["Br", "1a", 0.882, 0.0944, 0.2894]], "relaxed_in": "r²SCAN+U (U = 1 eV on Ce)", "before_relaxation": {"source": "a calculated one from the Alexandria database", "space_group": "C2/m", "cell": {"a": 14.978, "b": 8.422, "c": 6.932, "beta": 91.68}, "sites": [["Na", "4i", 0.2704, 0, 0.9643], ["Ce", "2a", 0, 0, 0], ["Ce", "4h", 0, 0.2219, 0.5], ["Br", "4i", 0.1375, 0, 0.3343], ["Br", "4i", 0.3944, 0, 0.6519], ["Br", "8j", 0.1293, 0.2396, 0.8439]]}}, "notes_on_the_results": {"notes": ["The crystal's relaxation began in space group C2/m with 13 atoms in the primitive cell, and didn't keep that symmetry.", "Through its 6 Br, each Na shares a face with 1 Ce, edges with 2 Na, and corners with 10 Ce. Through its 6 Br, Ce1 shares faces with 2 Na, edges with 4 Ce, and corners with 4 Na. Through their 6 Br, Ce2 and Ce3 each share edges with 4 Ce, and corners with 8 Na.", "The magnetic order is undecided, since an order that lay near or below parallel spins in rougher runs has no final run on this structure.", "Occupations of the f shells' natural orbitals, out of 1 for each spin, with U = 1 eV on Ce: Ce1, majority 0.99, 0.22, 0.03, 0.01 × 3, 0.00 and minority 0.01 × 3, 0.00 × 4; Ce3, majority 0.99, 0.10, 0.07, 0.02 × 2, 0.01 × 2 and minority 0.01 × 3, 0.00 × 4; Ce2, majority 0.99, 0.09, 0.05, 0.03, 0.01 × 3 and minority 0.01 × 3, 0.00 × 4.", "The electrons with a U may settle in several states, and this is the lowest that a search found in this cell. The orbitals with a U have less symmetry than the starting structure, and the atoms were free to follow. An order of f orbitals can distort a crystal far more here than it really does. The moment on Ce is the spin alone, without the orbital moment, which opposes the spin and is usually larger.", "The band gap is indirect, from a point near k = (0.17, −0.22, 0.33) to Γ. Both edges of the gap belong to the majority spin. The least direct gap within one spin lies at a point near k = (0.13, 0.01, −0.47). Here k is in the reciprocal axes of the conventional cell."]}, "run_times": {"relaxation_and_ground_state": ["The learned potential PET-MAD, first guess at the structure, which DFT may not use (13 atoms): 9 s on 4 vCPUs (AMD EPYC).", "r²SCAN+U single point, 3 runs (13 atoms): from 3.5 min to 6.5 min (both of those: 24 k-points, spin-polarised) on 4 vCPUs (Intel Xeon), summing to 14 min.", "r²SCAN+U single point, 54 runs: from 58 s (13 atoms, 60 k-points, light settings) to 33 min (13 atoms, 144 k-points, spin-polarised) on 16 vCPUs, summing to 8.6 h.", "r²SCAN+U single point, 3 runs (26 atoms, spin-polarised): from 32 min (60 k-points) to 2.4 h (120 k-points) on 32 vCPUs (Intel Xeon), summing to 3.5 h.", "r²SCAN+U search for the lowest filling of the orbitals, 3 runs (spin-polarised, light settings): from 93 s (13 atoms, 9 k-points) to 12 min (26 atoms, 4 k-points) on 4 vCPUs (Intel Xeon), summing to 26 min.", "r²SCAN+U relaxation, 4 runs (spin-polarised): from 6.2 min (13 atoms, 90 k-points, 6 steps) to 69 min (13 atoms, 48 k-points, 21 steps) on 16 vCPUs (Intel Xeon), summing to 1.7 h.", "r²SCAN+U relaxation, 5 runs (spin-polarised): from 16 min (13 atoms, 120 k-points, 2 steps) to 4.1 h (26 atoms, 120 k-points, 11 steps) on 32 vCPUs (Intel Xeon), summing to 6.6 h.", "r²SCAN+U relaxation, with its SCF unconverged, 5 runs (spin-polarised): from 6.3 min (26 atoms, 36 k-points) to 43 min (26 atoms, 120 k-points) on 16 vCPUs, summing to 79 min.", "r²SCAN+U single point, with its SCF unconverged, 2 runs (26 atoms, spin-polarised): 21 min (60 k-points) and 53 min (120 k-points) on 16 vCPUs (Intel Xeon).", "r²SCAN+U single point with band energies, 2 runs (13 atoms, 120 k-points, spin-polarised): 6.2 min (bands at 45 k-points) and 8.1 min (bands at 151 k-points) on 16 vCPUs (Intel Xeon).", "Together these used 534 vCPU-hours."]}}